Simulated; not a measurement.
{"series": "Core levels of the products of the adsorption of SiF4 on monoclinic HfO₂(001)", "what_changes": "how the surface is ended", "about": "These values are gathered from the members' own records, and the series may have further members that aren't given here. A pair of members is compared in the methods that have both. The methods disagree on it if two put it in opposite orders, each by more than any stated margin, and it's otherwise too close to tell if one is within that margin. Signs are counted likewise. A percentage is null where the mean size is within the margin. Agreement between methods doesn't show that they're right.", "quantities": [{"quantity": "Si 2p3/2 binding energy from the clean face's vacuum level, in eV", "methods_and_checks": ["Plane-wave PAW DFT in VASP 6.6.1, as the difference of total energies with and without a core hole, corrected on a surface for the hole's periodic images. Each functional takes the same structure, which r²SCAN+rVV10 in our DFT code relaxed, mostly from a learned potential's proposal. Each element's binding energies are tied to one measured line, so the functionals' agreement on their size shows little, and it's their changes between members that test them. The runs have a frozen core, and on our test molecules r²SCAN's 2p shifts of Al, Si, P and S were on average 6 to 7% larger than all-electron PySCF's, by up to 0.6 eV, and some metals' were off by as large a share or more. A small shift whose initial- and final-state parts nearly cancel can be off by a larger one. A member with unlike atoms of an element gives the sort that its note names. Unless the quantity names an element, that atom can be of another element from one member to the next, as the one that binds comes first. Outside metals each face has its own zero, its vacuum level, so a change of binding energy between faces includes that of their potentials, and spectra wouldn't show it as it stands. Members can differ in their site and coverage, and their own records have the known errors."], "members": [{"member": "bare monoclinic HfO₂(001)", "note": "2p3/2 of Si in F3Si, bonded to 3 F, and to O of the surface; its sort is unchecked against measurements", "r²SCAN": 110.35, "HSE06": 110.45, "PBEsol": 110.03}, {"member": "fluorinated monoclinic HfO₂(001), with 7.6 bridging F per nm²", "note": "2p3/2 of Si in F3Si, bonded to 3 F, and to O of the surface; its sort is unchecked against measurements", "r²SCAN": 110.33, "HSE06": 110.45, "PBEsol": 110.0}], "agreement": {"margin": 0.1, "all methods": {"on_each_member's_sign": {"agree": 2, "disagree": 0}, "on_each_pair's_order": {"agree": 0, "disagree": 0, "too_close_to_tell": 1}}, "HSE06 against r²SCAN": {"on_each_member's_sign": {"agree": 2, "disagree": 0}, "on_each_pair's_order": {"agree": 0, "disagree": 0, "too_close_to_tell": 1}, "mean_difference": 0.11, "mean_absolute_difference_as_percent_of_the_mean_size": 0.1, "mean_absolute_difference_in_changes_between_members_as_percent_of_their_mean_size": null}, "PBEsol against r²SCAN": {"on_each_member's_sign": {"agree": 2, "disagree": 0}, "on_each_pair's_order": {"agree": 0, "disagree": 0, "too_close_to_tell": 1}, "mean_difference": -0.325, "mean_absolute_difference_as_percent_of_the_mean_size": 0.3, "mean_absolute_difference_in_changes_between_members_as_percent_of_their_mean_size": null}}}, {"quantity": "shift from free SiF4's Si bonded to 4 F, in eV", "methods_and_checks": ["Plane-wave PAW DFT in VASP 6.6.1, as the difference of total energies with and without a core hole, corrected on a surface for the hole's periodic images. Each functional takes the same structure, which r²SCAN+rVV10 in our DFT code relaxed, mostly from a learned potential's proposal. Each element's binding energies are tied to one measured line, so the functionals' agreement on their size shows little, and it's their changes between members that test them. The runs have a frozen core, and on our test molecules r²SCAN's 2p shifts of Al, Si, P and S were on average 6 to 7% larger than all-electron PySCF's, by up to 0.6 eV, and some metals' were off by as large a share or more. A small shift whose initial- and final-state parts nearly cancel can be off by a larger one. A member with unlike atoms of an element gives the sort that its note names. Unless the quantity names an element, that atom can be of another element from one member to the next, as the one that binds comes first. Outside metals each face has its own zero, its vacuum level, so a change of binding energy between faces includes that of their potentials, and spectra wouldn't show it as it stands. Members can differ in their site and coverage, and their own records have the known errors."], "members": [{"member": "bare monoclinic HfO₂(001)", "note": "2p3/2 of Si in F3Si, bonded to 3 F, and to O of the surface; counted from free SiF4's Si bonded to 4 F; its sort is unchecked against measurements", "r²SCAN": -1.52, "HSE06": -1.52, "PBEsol": -1.56}, {"member": "fluorinated monoclinic HfO₂(001), with 7.6 bridging F per nm²", "note": "2p3/2 of Si in F3Si, bonded to 3 F, and to O of the surface; counted from free SiF4's Si bonded to 4 F; its sort is unchecked against measurements", "r²SCAN": -1.54, "HSE06": -1.52, "PBEsol": -1.59}], "agreement": {"margin": 0.1, "all methods": {"on_each_member's_sign": {"agree": 2, "disagree": 0}, "on_each_pair's_order": {"agree": 0, "disagree": 0, "too_close_to_tell": 1}}, "HSE06 against r²SCAN": {"on_each_member's_sign": {"agree": 2, "disagree": 0}, "on_each_pair's_order": {"agree": 0, "disagree": 0, "too_close_to_tell": 1}, "mean_difference": 0.01, "mean_absolute_difference_as_percent_of_the_mean_size": 0.7, "mean_absolute_difference_in_changes_between_members_as_percent_of_their_mean_size": null}, "PBEsol against r²SCAN": {"on_each_member's_sign": {"agree": 2, "disagree": 0}, "on_each_pair's_order": {"agree": 0, "disagree": 0, "too_close_to_tell": 1}, "mean_difference": -0.045, "mean_absolute_difference_as_percent_of_the_mean_size": 2.9, "mean_absolute_difference_in_changes_between_members_as_percent_of_their_mean_size": null}}}, {"quantity": "F 1s binding energy from the clean face's vacuum level, in eV", "methods_and_checks": ["Plane-wave PAW DFT in VASP 6.6.1, as the difference of total energies with and without a core hole, corrected on a surface for the hole's periodic images. Each functional takes the same structure, which r²SCAN+rVV10 in our DFT code relaxed, mostly from a learned potential's proposal. Each element's binding energies are tied to one measured line, so the functionals' agreement on their size shows little, and it's their changes between members that test them. The runs have a frozen core, and on our test molecules r²SCAN's 2p shifts of Al, Si, P and S were on average 6 to 7% larger than all-electron PySCF's, by up to 0.6 eV, and some metals' were off by as large a share or more. A small shift whose initial- and final-state parts nearly cancel can be off by a larger one. A member with unlike atoms of an element gives the sort that its note names. Unless the quantity names an element, that atom can be of another element from one member to the next, as the one that binds comes first. Outside metals each face has its own zero, its vacuum level, so a change of binding energy between faces includes that of their potentials, and spectra wouldn't show it as it stands. Members can differ in their site and coverage, and their own records have the known errors."], "members": [{"member": "bare monoclinic HfO₂(001)", "note": "1s of F, bonded to 2 Hf of the surface; its sort is unchecked against measurements", "r²SCAN": 690.6, "HSE06": 690.54, "PBEsol": 690.59}, {"member": "fluorinated monoclinic HfO₂(001), with 7.6 bridging F per nm²", "note": "1s of F, bonded to Hf of the surface; its sort is unchecked against measurements", "r²SCAN": 689.89, "HSE06": 689.85, "PBEsol": 689.89}], "agreement": {"margin": 0.1, "all methods": {"on_each_member's_sign": {"agree": 2, "disagree": 0}, "on_each_pair's_order": {"agree": 1, "disagree": 0}}, "HSE06 against r²SCAN": {"on_each_member's_sign": {"agree": 2, "disagree": 0}, "on_each_pair's_order": {"agree": 1, "disagree": 0}, "mean_difference": -0.05, "mean_absolute_difference_as_percent_of_the_mean_size": 0.0, "mean_absolute_difference_in_changes_between_members_as_percent_of_their_mean_size": 2.8}, "PBEsol against r²SCAN": {"on_each_member's_sign": {"agree": 2, "disagree": 0}, "on_each_pair's_order": {"agree": 1, "disagree": 0}, "mean_difference": -0.005, "mean_absolute_difference_as_percent_of_the_mean_size": 0.0, "mean_absolute_difference_in_changes_between_members_as_percent_of_their_mean_size": 1.4}}}, {"quantity": "shift from free SiF4's F bonded to Si, in eV", "methods_and_checks": ["Plane-wave PAW DFT in VASP 6.6.1, as the difference of total energies with and without a core hole, corrected on a surface for the hole's periodic images. Each functional takes the same structure, which r²SCAN+rVV10 in our DFT code relaxed, mostly from a learned potential's proposal. Each element's binding energies are tied to one measured line, so the functionals' agreement on their size shows little, and it's their changes between members that test them. The runs have a frozen core, and on our test molecules r²SCAN's 2p shifts of Al, Si, P and S were on average 6 to 7% larger than all-electron PySCF's, by up to 0.6 eV, and some metals' were off by as large a share or more. A small shift whose initial- and final-state parts nearly cancel can be off by a larger one. A member with unlike atoms of an element gives the sort that its note names. Unless the quantity names an element, that atom can be of another element from one member to the next, as the one that binds comes first. Outside metals each face has its own zero, its vacuum level, so a change of binding energy between faces includes that of their potentials, and spectra wouldn't show it as it stands. Members can differ in their site and coverage, and their own records have the known errors."], "members": [{"member": "bare monoclinic HfO₂(001)", "note": "1s of F, bonded to 2 Hf of the surface; counted from free SiF4's F bonded to Si; its sort is unchecked against measurements", "r²SCAN": -3.97, "HSE06": -4.01, "PBEsol": -3.94}, {"member": "fluorinated monoclinic HfO₂(001), with 7.6 bridging F per nm²", "note": "1s of F, bonded to Hf of the surface; counted from free SiF4's F bonded to Si; its sort is unchecked against measurements", "r²SCAN": -4.68, "HSE06": -4.71, "PBEsol": -4.64}], "agreement": {"margin": 0.1, "all methods": {"on_each_member's_sign": {"agree": 2, "disagree": 0}, "on_each_pair's_order": {"agree": 1, "disagree": 0}}, "HSE06 against r²SCAN": {"on_each_member's_sign": {"agree": 2, "disagree": 0}, "on_each_pair's_order": {"agree": 1, "disagree": 0}, "mean_difference": -0.035, "mean_absolute_difference_as_percent_of_the_mean_size": 0.8, "mean_absolute_difference_in_changes_between_members_as_percent_of_their_mean_size": 1.4}, "PBEsol against r²SCAN": {"on_each_member's_sign": {"agree": 2, "disagree": 0}, "on_each_pair's_order": {"agree": 1, "disagree": 0}, "mean_difference": 0.035, "mean_absolute_difference_as_percent_of_the_mean_size": 0.8, "mean_absolute_difference_in_changes_between_members_as_percent_of_their_mean_size": 1.4}}}, {"quantity": "shift from the substrate's own line, of a surface atom that the species has changed, in eV", "methods_and_checks": ["Plane-wave PAW DFT in VASP 6.6.1, as the difference of total energies with and without a core hole, corrected on a surface for the hole's periodic images. Each functional takes the same structure, which r²SCAN+rVV10 in our DFT code relaxed, mostly from a learned potential's proposal. Each element's binding energies are tied to one measured line, so the functionals' agreement on their size shows little, and it's their changes between members that test them. The runs have a frozen core, and on our test molecules r²SCAN's 2p shifts of Al, Si, P and S were on average 6 to 7% larger than all-electron PySCF's, by up to 0.6 eV, and some metals' were off by as large a share or more. A small shift whose initial- and final-state parts nearly cancel can be off by a larger one. A member with unlike atoms of an element gives the sort that its note names. Unless the quantity names an element, that atom can be of another element from one member to the next, as the one that binds comes first. Outside metals each face has its own zero, its vacuum level, so a change of binding energy between faces includes that of their potentials, and spectra wouldn't show it as it stands. Members can differ in their site and coverage, and their own records have the known errors."], "members": [{"member": "bare monoclinic HfO₂(001)", "note": "4f7/2 of surface Hf bonded to 4 O, and to 2 F of the species; its sort is unchecked against measurements", "r²SCAN": 0.31, "HSE06": 0.33, "PBEsol": 0.32}, {"member": "fluorinated monoclinic HfO₂(001), with 7.6 bridging F per nm²", "note": "4f7/2 of surface Hf bonded to 4 O and 2 F, and to F of the species; its sort is unchecked against measurements", "r²SCAN": 0.26, "HSE06": 0.27, "PBEsol": 0.27}], "agreement": {"margin": 0.1, "all methods": {"on_each_member's_sign": {"agree": 2, "disagree": 0}, "on_each_pair's_order": {"agree": 0, "disagree": 0, "too_close_to_tell": 1}}, "HSE06 against r²SCAN": {"on_each_member's_sign": {"agree": 2, "disagree": 0}, "on_each_pair's_order": {"agree": 0, "disagree": 0, "too_close_to_tell": 1}, "mean_difference": 0.015, "mean_absolute_difference_as_percent_of_the_mean_size": 5.3, "mean_absolute_difference_in_changes_between_members_as_percent_of_their_mean_size": null}, "PBEsol against r²SCAN": {"on_each_member's_sign": {"agree": 2, "disagree": 0}, "on_each_pair's_order": {"agree": 0, "disagree": 0, "too_close_to_tell": 1}, "mean_difference": 0.01, "mean_absolute_difference_as_percent_of_the_mean_size": 3.5, "mean_absolute_difference_in_changes_between_members_as_percent_of_their_mean_size": null}}}]}